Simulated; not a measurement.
{"formula": "Rb2KAsBr6", "space_group": "Fm-3m", "property": "effective masses", "method": {"name": "r²SCAN+rVV10 without spin–orbit coupling or phonons, as the bare bands' conductivity masses, averaged over each edge's carriers at 300 K", "program": "The DFT code and BoltzTraP2 26.3.1", "known_error": "In our tests against HSE06 with spin–orbit coupling, r²SCAN's mean masses were 8% off for the electrons of 12 semiconductors and 13% off for the holes of nine, which were mostly too light."}, "notes": ["The distance to the next band is the least at one k-point, among the states within 0.1 eV of the edge.", "The remaining notes are on the crystal's structure and ground state.", "The gap of a halide in r²SCAN+rVV10 is typically 25 to 35% too narrow, by our tests."], "structure": {"cell": {"a": 11.305}, "sites": [["Rb", "8c", 0.25, 0.25, 0.25], ["K", "4a", 0, 0, 0], ["As", "4b", 0.5, 0.5, 0.5], ["Br", "24e", 0.2676, 0, 0]], "relaxed_in": "r²SCAN+rVV10", "starting_structure": "a calculated one from the Materials Project"}, "values": {"electron_mass_mₑ": 0.57, "electron_density_of_states_mass_mₑ": 1.4, "effective_density_of_conduction_states_at_300_K_per_cm3": 4e+19, "conduction_bottom_at": "L", "distance_to_the_next_conduction_band_eV": 0.54, "hole_mass_mₑ": 2.9, "hole_density_of_states_mass_mₑ": 8.4, "effective_density_of_valence_states_at_300_K_per_cm3": 6.1e+20, "valence_top_at": "L", "distance_to_the_next_valence_band_eV": 0.38}, "ground_state": {"method": "r²SCAN+rVV10", "program": "dft", "energy_above_hull_meV_per_atom": 76, "magnetic_order": "none"}, "run_times": {"this_property": ["r²SCAN+rVV10 single point with band energies (10 atoms, 3×3×3 k-mesh, bands at 16 k-points): 12 s on 4 vCPUs (Intel Xeon).", "r²SCAN+rVV10 single point with band energies, 4 runs (10 atoms, 3×3×3 k-mesh): from 6 s (bands at 94 k-points) to 22 s (bands at 320 k-points) on 16 vCPUs (Intel Xeon), summing to 57 s.", "BoltzTraP2, band interpolation and Boltzmann transport (10 atoms, 5 bands, 166 irreducible k-points): 5 s on 4 vCPUs (AMD EPYC).", "Together these used 16 vCPU-minutes."]}}